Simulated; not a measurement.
{"formula": "Pt2In2O7", "space_group": "Fd-3m", "property": "dielectric response", "method": {"name": "r²SCAN perturbation theory, at 0 K", "program": "dft", "known_error": "In our tests against measurements, in r²SCAN, electronic permittivities over 5, in transition metals' compounds, were typically 16% too high (12 crystals), and static ones under 20 in those compounds were 13% off (10, mostly measured at room temperature)."}, "notes": ["The indices and the reflectance, at normal incidence, hold well below the gap and above the vibrations, and the polarisability is by Clausius and Mossotti's relation.", "Tensors have x along a and y in the plane of a and b, and a Born tensor is that of the atom at its site's listed position, with a row for each direction of the field. An element's sites are numbered in the structure's order.", "The listed frequencies are harmonic, at Γ and transverse, with each degenerate set given once. Stability away from Γ wasn't calculated.", "The values leave out spin–orbit coupling.", "The remaining notes are on the crystal's structure and ground state.", "In our tests on compounds of Rh, Ir, Pd, Pt or Au with oxygen or a halogen, the gap in r²SCAN was typically 30 to 50% narrower than HSE06's, which may itself be too wide.", "With spin–orbit coupling a gap in r²SCAN is usually too narrow, so it needn't be nearer the real one than the gap without."], "caution": "Some of these results are doubtful; see the notes after them.", "structure": {"origin_choice": 2, "cell": {"a": 9.993}, "sites": [["Pt", "16c", 0, 0, 0], ["In", "16d", 0.5, 0.5, 0.5], ["O", "8b", 0.375, 0.375, 0.375], ["O", "48f", 0.3426, 0.125, 0.125]], "relaxed_in": "r²SCAN", "starting_structure": "a calculated one from the Materials Project"}, "values": {"static_permittivity": 13.1, "electronic_permittivity": 6.79, "ionic_permittivity": 6.32, "refractive_index": 2.61, "principal_refractive_indices": [2.605, 2.605, 2.605], "birefringence": 0.0, "reflectance_below_the_gap": 0.198, "electronic_polarisability_Å3_per_formula_unit": 19.6, "static_permittivity_tensor": [[13.1, 0, 0], [0, 13.1, 0], [0, 0, 13.1]], "electronic_permittivity_tensor": [[6.79, 0, 0], [0, 6.79, 0], [0, 0, 6.79]], "born_charges_e": [{"site": "Pt", "mean": 2.29, "tensor": [[2.29, -0.78, -0.78], [-0.78, 2.29, -0.78], [-0.78, -0.78, 2.29]]}, {"site": "In", "mean": 3.56, "tensor": [[3.56, -0.1, -0.1], [-0.1, 3.56, -0.1], [-0.1, -0.1, 3.56]]}, {"site": "O1", "mean": -2.25}, {"site": "O2", "mean": -1.58, "tensor": [[-1.05, 0, 0], [0, -1.84, 0.94], [0, 0.94, -1.84]]}], "infrared_active_frequencies_cm-1": [127, 156, 217, 362, 450, 587, 678], "permittivity_that_each_adds": [3.57, 0.56, 0.07, 0.15, 1.02, 0.17, 0.77], "other_optical_frequencies_cm-1": [101, 118, 191, 218, 241, 252, 278, 352, 414, 436, 465, 507, 529, 529, 591, 703, 710, 748], "highest_polar_longitudinal_frequency_cm-1": 723}, "ground_state": {"method": "r²SCAN", "program": "dft", "energy_above_hull_meV_per_atom": 0, "magnetic_order": "none"}, "notes_on_the_results": {"notes": ["The k-mesh may be coarse for the vibrations. It wasn't refined further, since a small error in their forces would change the static permittivity by under 4%.", "Of the 6.32 that the ions add to the mean permittivity, 3.57 comes from the vibration at 127 cm⁻¹ (kinetic energy 57% In and 37% Pt), 1.02 from that at 450 cm⁻¹ (90% O) and 0.77 from that at 678 cm⁻¹ (94% O). The polar vibrations' mean frequency, weighted by what each adds and taken over inverse squares, is 157 cm⁻¹.", "The lowest optical vibration's kinetic energy is 99% In, and the highest one's 100% O.", "The structure's symmetry forbids piezoelectricity."]}, "run_times": {"this_property": ["r²SCAN DFPT Γ-point phonons, permittivity and Born charges with their ground state (22 atoms, 4×4×4 k-mesh, further k-points of its own for the field's response): 10 min on 4 vCPUs (AMD EPYC 7R43)."]}}